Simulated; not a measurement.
{"series": "Capture at the levels of N_O–F_i in crystalline InGaZnO₄, with Ga and Zn ordered in rows", "what_changes": "the charge", "about": "These values are gathered from the members' own records, and the series may have further members that aren't given here. A pair of members is compared in the methods that have both. The methods disagree on it if two put it in opposite orders, each by more than any stated margin, and it's otherwise too close to tell if one is within that margin. Signs are counted likewise. A percentage is null where the mean size is within the margin. Agreement between methods doesn't show that they're right.", "quantities": [{"quantity": "the level above the valence band, in eV", "methods_and_checks": ["DFT, in supercells of 120 to 224 sites, with the screened hybrid HSE06, r²SCAN with 1/ε∞ of exact exchange (DD-r²SCAN), the middle-range hybrid HISS and plain r²SCAN. Each has its own band edges and its own curves, along the line between the two charges' minima. A small v is a vacancy. HSE06's levels passed their lab check, missing 55 measured ones, mostly in Si, Ge and GaN, by 0.13 eV on average (10% of the gap), while HISS's and r²SCAN's failed it. HSE06's differences within a host missed by 0.14 eV, nearly their own mean size, its only three in oxides were about 0.4 eV too shallow, and no gate oxide or silicon nitride was checked."], "members": [{"member": "(+1/0)", "note": "It lies on site 1 of O's 4 kinds (2 Ga and 2 Zn at a mean 1.99 Å in the crystal). Its own record has further notes. The search for starts, in HSE06 or r²SCAN, met a state well under its own lowest N_O–F_i(+1), at this charge or another, in which the host had rearranged further or another defect had formed. That state wasn't taken as a start.", "HSE06": 1.86, "DD-r²SCAN": 2.45, "HISS": 2.44, "r²SCAN": 0.93}, {"member": "(-1/-2)", "note": "It lies on site 3 of O's 4 kinds (2 Ga and 2 Zn at a mean 2.03 Å in the crystal). Its own record has further notes.", "HSE06": 2.51, "DD-r²SCAN": 3.22, "HISS": 3.15, "r²SCAN": 1.66}], "agreement": {"margin": 0.03, "all methods": {"on_each_member's_sign": {"disagree": 0}, "on_each_pair's_order": {"disagree": 0}}, "DD-r²SCAN against HSE06": {"on_each_member's_sign": {"disagree": 0}, "on_each_pair's_order": {"disagree": 0}, "mean_difference": 0.65, "mean_absolute_difference_as_percent_of_the_mean_size": 29.7, "mean_absolute_difference_in_changes_between_members_as_percent_of_their_mean_size": 18.5}, "HISS against HSE06": {"on_each_member's_sign": {"disagree": 0}, "on_each_pair's_order": {"disagree": 0}, "mean_difference": 0.61, "mean_absolute_difference_as_percent_of_the_mean_size": 27.9, "mean_absolute_difference_in_changes_between_members_as_percent_of_their_mean_size": 9.2}, "r²SCAN against HSE06": {"on_each_member's_sign": {"disagree": 0}, "on_each_pair's_order": {"disagree": 0}, "mean_difference": -0.89, "mean_absolute_difference_as_percent_of_the_mean_size": 40.7, "mean_absolute_difference_in_changes_between_members_as_percent_of_their_mean_size": 12.3}}}, {"quantity": "the mean of the two charges' relaxation energies, in eV", "methods_and_checks": ["DFT, in supercells of 120 to 224 sites, with the screened hybrid HSE06, r²SCAN with 1/ε∞ of exact exchange (DD-r²SCAN), the middle-range hybrid HISS and plain r²SCAN. Each has its own band edges and its own curves, along the line between the two charges' minima. A small v is a vacancy. These missed their lab check: 20 in HSE06, mostly in GaN, were too large by 0.17 eV on average (53% of their mean), as an offset and not a factor, though changes within a host were good to 28%."], "members": [{"member": "(+1/0)", "note": "It lies on site 1 of O's 4 kinds (2 Ga and 2 Zn at a mean 1.99 Å in the crystal). Its own record has further notes.", "HSE06": 1.32, "DD-r²SCAN": 1.41, "r²SCAN": 1.09}, {"member": "(-1/-2)", "note": "It lies on site 3 of O's 4 kinds (2 Ga and 2 Zn at a mean 2.03 Å in the crystal). Its own record has further notes.", "HSE06": 1.12, "DD-r²SCAN": 1.23, "HISS": 1.31, "r²SCAN": 0.91}]}, {"quantity": "the classical barrier to capturing an electron, in eV, where the level is in the gap and the curves give one under 2.5", "methods_and_checks": ["DFT, in supercells of 120 to 224 sites, with the screened hybrid HSE06, r²SCAN with 1/ε∞ of exact exchange (DD-r²SCAN), the middle-range hybrid HISS and plain r²SCAN. Each has its own band edges and its own curves, along the line between the two charges' minima. A small v is a vacancy. These missed their lab check: half of 16 in HSE06 were 0.12 to 2.3 eV where the measured activation energy is under 0.09, so a high one doesn't show that the real capture is slow."], "members": [{"member": "(+1/0)", "note": "It lies on site 1 of O's 4 kinds (2 Ga and 2 Zn at a mean 1.99 Å in the crystal). Its own record has further notes.", "HSE06": 0.01, "DD-r²SCAN": 0.01, "HISS": 0.0, "r²SCAN": 0.02}, {"member": "(-1/-2)", "note": "It lies on site 3 of O's 4 kinds (2 Ga and 2 Zn at a mean 2.03 Å in the crystal). Its own record has further notes.", "DD-r²SCAN": 0.04, "HISS": 0.04}]}, {"quantity": "the classical barrier to capturing a hole, in eV, where the level is in the gap and the curves give one under 2.5", "methods_and_checks": ["DFT, in supercells of 120 to 224 sites, with the screened hybrid HSE06, r²SCAN with 1/ε∞ of exact exchange (DD-r²SCAN), the middle-range hybrid HISS and plain r²SCAN. Each has its own band edges and its own curves, along the line between the two charges' minima. A small v is a vacancy. These missed their lab check: half of 16 in HSE06 were 0.12 to 2.3 eV where the measured activation energy is under 0.09, so a high one doesn't show that the real capture is slow."], "members": [{"member": "(+1/0)", "note": "It lies on site 1 of O's 4 kinds (2 Ga and 2 Zn at a mean 1.99 Å in the crystal). Its own record has further notes. DD-r²SCAN's rests on an extended curve.", "HSE06": 0.08, "r²SCAN": 0.0}, {"member": "(-1/-2)", "note": "It lies on site 3 of O's 4 kinds (2 Ga and 2 Zn at a mean 2.03 Å in the crystal). Its own record has further notes."}]}]}